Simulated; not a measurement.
{"formula": "Hg2Cd3SeS4", "space_group": "I-4m2", "property": "barrier to an ion's migration", "of": {"ion": "S", "charge": -2, "mechanism": "vacancy", "path": "the easiest"}, "method": {"name": "r²SCAN+rVV10 in a supercell, on paths from nudged elastic bands in the learned potential PET-MAD", "program": "The DFT code, with UPET 0.3.1 and ASE 3.30 for the paths", "known_error": "For doubly charged ions in crystals without moments we have compared only four barriers with measurements, which plain r²SCAN missed by 0.1 to 0.3 eV, three of them too low."}, "notes": ["Within one search, any second potential only recalculates the energies, with no atom moved, and its figures aren't given here.", "The values leave out spin–orbit coupling."], "caution": "Some of these results are doubtful; see the notes after them.", "values": {"barrier_eV": null}, "structure": {"cell": {"a": 4.186, "c": 29.56}, "sites": [["Hg", "4e", 0, 0, 0.1953], ["Cd", "2a", 0, 0, 0], ["Cd", "4e", 0, 0, 0.4029], ["Se", "2c", 0, 0.5, 0.25], ["S", "4f", 0, 0.5, 0.0486], ["S", "4f", 0, 0.5, 0.6455]], "relaxed_in": "r²SCAN+rVV10", "starting_structure": "a calculated one, made by putting other elements into a structure from the Materials Project or the Crystallography Open Database and relaxing it with the learned potential PET-OMat"}, "ground_state": {"method": "r²SCAN+rVV10", "program": "dft", "energy_above_hull_meV_per_atom": 20, "magnetic_order": "none"}, "notes_on_the_results": {"notes": ["No barrier is given, since with the charge of S as a simple ion, the vacancy's supercell has no gap left, so either that isn't its charge or the supercell is too small.", "The search ran in the learned potential PET-MAD, in a supercell of 90 atoms that repeats every 12.6 Å, with the crystal's lattice held. The vacancy is made by removing S²⁻, against a uniform background charge.", "As the potential relaxes it in this supercell, without DFT, the vacancy is lowest at S2 (1 atom of Hg has moved 1.4 Å). It is 1.16 eV higher at S1.", "Energies are counted from the vacancy's lowest form, and the potential's values, in the same supercell, are in brackets. Those values and all of the potential's other figures below come from structures that the potential relaxed and DFT didn't. The vacancy's hop calculated in r²SCAN+rVV10 is one from S2 to S2, of 4.19 Å along a, with its saddle at 0.08 eV (1.85).", "The potential's own energies, on structures that it relaxed and DFT didn't, give 1.85 eV in this supercell. Taken as they stand, DFT's give a path along a, or along a like direction in a separate row at 0.08 eV. That figure fails a check, so it may be far off, and doesn't count as a value.", "The potential's own figures are also in doubt, since the top of a hop that may decide the barrier changes from 1.85 to 1.40 eV between supercells of 90 and 180 atoms.", "The remaining notes are on the crystal's structure and ground state.", "In r²SCAN+rVV10, a gap as narrow as this crystal's is often half the real one, or less."]}, "run_times": {"this_property": ["The learned potential PET-MAD, relaxations and nudged elastic bands for a vacancy's hops, then single points of the smaller cell in PET-OMat (89 atoms, at least 9 paths, minima and saddles relaxed again with 179 atoms): 65 min on 16 vCPUs (AMD EPYC).", "The learned potential PET-MAD, finite-difference Hessian to precondition DFT's steps, 2 runs (89 atoms): 92 to 96 s each on 4 vCPUs (AMD EPYC).", "r²SCAN+rVV10 single point, 4 runs (89 atoms, 4 k-points, charged cell): 30 to 47 s each on 16 vCPUs (AMD EPYC), summing to 2.6 min.", "Together these used 18 vCPU-hours."]}}